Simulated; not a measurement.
{"formula": "Cd3MnTe4", "space_group": "Pmm2", "property": "band gap", "method": {"name": "HSE06, without phonons or spin–orbit coupling, but for the values that name the coupling", "program": "dft", "known_error": "In our tests on eight chalcogenides of divalent manganese, HSE06 missed the measured gap by 0.3 eV on average, and was about 1 eV too narrow in the one oxide."}, "notes": ["Whether the gap is direct is judged in the zone of the magnetic cell, which is twice as large as the crystal's primitive cell and folds its bands.", "That is with the moments along c, and is only an estimate, since a magnet's band edges may be other states in the two methods.", "The remaining notes are on the crystal's structure and ground state.", "r²SCAN+rVV10 can choose the wrong magnetic order, or give one to a crystal that really has none."], "caution": "The crystal's structure or ground state is in some doubt; see the notes after the results.", "values": {"band_gap_eV": 2.01, "gap_type": "direct", "least_direct_gap_eV": 2.01, "band_gap_with_spin_orbit_eV": 1.81}, "structure": {"cell": {"a": 4.567, "b": 9.132, "c": 6.451}, "sites": [["Cd", "1a", 0, 0, 0], ["Cd", "2h", 0.5, 0.2545, 0.4976], ["Mn", "1b", 0, 0.5, 0.9946], ["Te", "1c", 0.5, 0, 0.744], ["Te", "1d", 0.5, 0.5, 0.7641], ["Te", "2g", 0, 0.2581, 0.2409]], "relaxed_in": "r²SCAN+rVV10", "starting_structure": "a calculated one from the Materials Project"}, "ground_state": {"method": "r²SCAN+rVV10", "program": "dft", "energy_above_hull_meV_per_atom": 9, "band_gap_eV": 1.58, "band_gap_with_spin_orbit_eV": 1.38, "magnetic_order": "antiferromagnetic"}, "notes_on_the_results": {"notes": ["The gap with spin–orbit coupling is HSE06's, less the 0.20 eV that the coupling takes from the gap in r²SCAN+rVV10 on this structure.", "The remaining notes are on the crystal's structure and ground state.", "The ground state's band edges weren't searched for again with spin–orbit coupling, so its gap with that may be too wide."]}, "run_times": {"this_property": ["HSE06 single point with band energies (16 atoms, 24 k-points, bands at 2 k-points, spin-polarised): 50 s on 32 vCPUs (AMD EPYC).", "PBEsol+U single point (16 atoms, 9 k-points, spin-polarised): 8 s on 4 vCPUs (Intel Xeon 6975P-C).", "HSE06 single point (16 atoms, 24 k-points, spin-polarised): 39 s on 32 vCPUs (Intel Xeon).", "Together these used 48 vCPU-minutes."]}}